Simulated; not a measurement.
{"formula": "PdIr2F9", "space_group": "P321", "property": "magnetic ground state among collinear orders", "method": {"name": "r²SCAN", "program": "The DFT code, and the DFT code for spin–orbit coupling, in r²SCAN's locally collinear form", "known_error": "On oxides and halides that come out as metals without a U in our tests, it told rightly whether a magnet has a net moment or is an antiferromagnet in 25 of 44, and gave moments to 32 of 38 that have no magnetic order. Its competing phases and elements may have used one too. Put on one zero, their energies agreed within 0.13 meV per atom in nine of ten, but about one magnetic run in fifty ended in another state."}, "notes": ["The moments are spins alone, and a site's is that within a sphere whose radius is about 0.4 of its atom's shortest bond. That holds only a third to three quarters of a 4d or 5d ion's spin.", "A label such as F1 counts that element's sites, in the structure's order.", "The values with spin–orbit coupling rest on a further run, with no atom moved and the spins started along c. All the others leave it out.", "The ground state's two gaps alone don't show whether spin–orbit coupling has inverted the bands.", "Without a U, r²SCAN can turn an insulating oxide or halide with moments into a metal.", "The magnetic orders were compared without spin–orbit coupling, which is strong on Ir, and can change which is lowest.", "r²SCAN can give a metal moments that are too large, or that the real one lacks, and can choose the wrong order."], "caution": "Some of these results are doubtful; see the notes after them.", "structure": {"cell": {"a": 5.054, "c": 7.383}, "sites": [["Pd", "1a", 0, 0, 0], ["Ir", "2d", "1/3", "2/3", 0.3462], ["F", "3f", 0.6547, 0, 0.5], ["F", "6g", 0.0353, 0.3502, 0.1912]], "relaxed_in": "r²SCAN", "starting_structure": "a calculated one, made by putting other elements into a structure from the Materials Project or the Crystallography Open Database and relaxing it with the learned potential PET-OMat"}, "values": {"magnetic_order": "ferromagnetic", "kind_of_order_is_decided_in_this_method": true, "net_moment_μB_per_formula_unit": 3.0, "magnetisation_T": 0.21, "site_moments_μB": {"Pd": 1.33, "Ir": 0.31, "F1": 0.04, "F2": 0.08}, "spin_polarisation_at_fermi_level_percent": -99, "whole_band_gap_of_the_insulating_spin_eV": 2.32, "with_spin_orbit": {"sizes_of_spin_moments_μB": {"Pd": 1.32, "Ir": 0.06}, "net_spin_moment_μB_per_formula_unit": 1.99}, "without_it_on_the_same_k_points": {"sizes_of_spin_moments_μB": {"Pd": 1.34, "Ir": 0.31}, "net_spin_moment_μB_per_formula_unit": 3.0}, "list_of_orders": [{"order": "parallel spins", "energy_meV_per_magnetic_atom": 0}, {"order": "spins opposed in none of the Pd–Pd pairs at 5.05 Å and all at 7.38 Å", "energy_meV_per_magnetic_atom": 5.5}, {"order": "parallel spins with the moments on Ir reversed", "energy_meV_per_magnetic_atom": 8.1}, {"order": "spins opposed in 2/3 of the Pd–Pd pairs at 5.05 Å and all at 7.38 Å", "energy_meV_per_magnetic_atom": 15.7}]}, "ground_state": {"method": "r²SCAN", "program": "The DFT code, and the DFT code for spin–orbit coupling, in r²SCAN's locally collinear form", "energy_above_hull_meV_per_atom": 45}, "notes_on_the_results": {"notes": ["By their coarse meshes of k-points, the list's energies can be several meV off.", "The polarisation is averaged over about 0.1 eV, and is negative since it favours the minority spin.", "This is the lowest state found from 16 collinear starts. The list's distances and energies, per Pd, are from rougher runs with fewer k-points, on the structure relaxed from parallel spins. The list leaves out further states, from +8.5 up.", "The Pd ions lie on a symmetry axis and, by a rough count from the net moment, may have their d level partly filled. Uniform strains that split it led to no clearly lower state, but no run started from a Jahn–Teller distortion that alternates from ion to ion. So r²SCAN could have missed a gap that needs such a distortion, or an order of the orbitals or charges.", "The ground state's Fermi level lies about 0.3 eV below a gap of about 0.6 eV, with 1 hole between them for every 12 atoms. It is a half-metal, with its gap in the majority spin.", "The run with the coupling has a gap of 0.05 eV, and the ground state has none without it, where one under 0.05 eV counts as none.", "With spin–orbit coupling, Ir's spin density can point many ways within each atom, and r²SCAN has no unique form for that. The run with it takes the locally collinear form, which follows the spin's direction at each point. The gap and Ir's spin can depend strongly on that choice, and on the code. The projected form, which is the DFT code's default and takes only the spin along one axis, tends to give narrower gaps, and the multicollinear form wider ones. None is known to be the most accurate.", "The integral of the spin density's size, whatever its direction, is 2.68 μB per formula unit with the coupling and 3.11 without it."]}}